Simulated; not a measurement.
{"formula": "MnOF", "space_group": "Pm", "property": "relaxed structure and formation energy", "method": {"name": "r²SCAN+U (U = 1.7 eV on Mn)", "program": "dft", "known_error": "On oxides and halides with a U in our tests, it missed measured formation enthalpies by 0.03 eV per atom and volumes by 1% on average. Its competing phases and elements may have used any of our builds. Put on one zero, their energies agreed within 0.13 meV per atom in nine of ten, but about one magnetic run in fifty ended in another state."}, "notes": ["A learned potential took the relaxation's first steps, and DFT finished it. No distortion of lower symmetry was looked for, except any that an order of spins or orbitals brings, so the crystal may be unstable against one.", "The hull is built from a list of measured and predicted phases of these elements, in the same method. Most of those were relaxed by a learned potential and then loosely by DFT, which in a few left the potential's cell as it was.", "The energies of the metals with a U, and of O₂, F₂ and Cl₂, each have a shift that is fitted to measured formation enthalpies.", "In our tests on fluorides of Cr and Co, the method favoured the metal's higher valence by about 0.2 eV per metal atom, which bears on the energy above the hull.", "The states at the Fermi level are averaged over about 0.1 eV.", "A label such as Mn1 counts that element's sites, in the structure's order.", "The formation energy is relative to Mn's fitted energy, O₂'s fitted energy and F₂'s fitted energy.", "r²SCAN+U can choose the wrong magnetic order, or give one to a crystal that really has none."], "caution": "Some of these results are doubtful; see the notes after them.", "structure": {"cell": {"a": 4.741, "b": 3.01, "c": 14.142, "beta": 96.21}, "sites": [["Mn", "1a", 0, 0, 0], ["Mn", "1a", 0.052, 0, 0.6664], ["Mn", "1a", 0.1001, 0, 0.331], ["Mn", "1b", 0.485, 0.5, 0.1638], ["Mn", "1b", 0.5256, 0.5, 0.8324], ["Mn", "1b", 0.5767, 0.5, 0.5012], ["O", "1a", 0.2972, 0, 0.1003], ["O", "1a", 0.3378, 0, 0.767], ["O", "1a", 0.3902, 0, 0.4351], ["O", "1a", 0.7052, 0, 0.9006], ["O", "1a", 0.7689, 0, 0.5658], ["O", "1b", 0.2437, 0.5, 0.2677], ["F", "1a", 0.7306, 0, 0.23], ["F", "1b", 0.1927, 0.5, 0.9382], ["F", "1b", 0.2507, 0.5, 0.6044], ["F", "1b", 0.8012, 0.5, 0.0679], ["F", "1b", 0.8551, 0.5, 0.7295], ["F", "1b", 0.8965, 0.5, 0.3898]], "relaxed_in": "r²SCAN+U (U = 1.7 eV on Mn)", "before_relaxation": {"source": "a calculated one from the Materials Project", "space_group": "Pm", "cell": {"a": 4.82, "b": 3.062, "c": 14.326, "beta": 96.51}, "sites": [["Mn", "1a", 0, 0, 0], ["Mn", "1a", 0.0391, 0, 0.6669], ["Mn", "1a", 0.0858, 0, 0.3317], ["Mn", "1b", 0.4824, 0.5, 0.1651], ["Mn", "1b", 0.5215, 0.5, 0.8323], ["Mn", "1b", 0.5594, 0.5, 0.5017], ["O", "1a", 0.2969, 0, 0.1014], ["O", "1a", 0.3321, 0, 0.7675], ["O", "1a", 0.3698, 0, 0.4357], ["O", "1a", 0.707, 0, 0.8997], ["O", "1a", 0.7475, 0, 0.5665], ["O", "1b", 0.2326, 0.5, 0.2693], ["F", "1a", 0.7244, 0, 0.2317], ["F", "1b", 0.1951, 0.5, 0.9397], ["F", "1b", 0.2302, 0.5, 0.6035], ["F", "1b", 0.8045, 0.5, 0.0681], ["F", "1b", 0.8471, 0.5, 0.7298], ["F", "1b", 0.8811, 0.5, 0.3898]]}}, "values": {"formation_energy_eV_per_atom": -2.355, "energy_above_hull_meV_per_atom": 39, "band_gap_eV": 0.0, "states_at_fermi_level_per_eV_per_atom": 0.06, "unenhanced_sommerfeld_coefficient_mJ_per_K2_per_mol_of_atoms": 0.14, "density_g_per_cm3": 4.47, "volume_Å3_per_atom": 11.15, "magnetic_order": "ferrimagnetic", "kind_of_order_is_decided_in_this_method": false, "net_moment_μB_per_formula_unit": 2.67, "dimensions_of_bonding": 3, "is_polar": true, "nearest_neighbours_Å": {"Mn–O": 1.85, "Mn–F": 2.01}, "neighbours": {"Mn1 and Mn2": "2 O at 1.85 to 1.89 Å and 4 F at 2.01 to 2.07 Å [MnO₂F₄ octahedron, angles 84 to 97°]", "Mn3 and Mn4": "3 O at 1.90 to 1.96 Å and 3 F at 2.02 to 2.14 Å [MnO₃F₃ octahedron, angles 79 to 104°]", "Mn5 and Mn6": "4 O at 1.93 to 1.94 Å and 2 F at 2.24 to 2.30 Å [MnO₄F₂ octahedron, uneven bonds, angles 78 to 102°]", "O1, O2, O3, O4, O5 and O6": "3 Mn at 1.85 to 1.96 Å", "F1, F3, F4 and F5": "3 Mn at 2.03 to 2.25 Å", "F2 and F6": "3 Mn (2 at 2.01 to 2.02 and 1 at 2.29 to 2.30 Å, the nearest two 97° apart)"}, "shortest_distances_of_other_pairs_Å": {"Mn–Mn": 3.01}, "lowest_mixture_of_other_formulas": [{"formula": "MnF2", "space_group": "P4_2/mnm", "share_of_atoms": 0.5, "formation_energy_eV_per_atom": -2.953, "structure_is_from": "the Materials Project"}, {"formula": "MnO2", "space_group": "P4_2/mnm", "share_of_atoms": 0.5, "formation_energy_eV_per_atom": -1.836, "structure_is_from": "the Materials Project"}], "energy_above_that_mixture_meV_per_atom": 39}, "notes_on_the_results": {"notes": ["Through their 2 O and 4 F, Mn1 and Mn2 each share edges with 2 Mn, and corners with 8 Mn (Mn–O/F–Mn 128 to 133°). Through their 3 O and 3 F, Mn3 and Mn4 each share edges with 2 Mn, and corners with 8 Mn (Mn–O/F–Mn 128 to 133°). Through their 4 O and 2 F, Mn5 and Mn6 each share edges with 2 Mn, and corners with 8 Mn (Mn–O/F–Mn 129 to 132°).", "Another structure of this formula, one from the Materials Project in space group Cmmm, lies 26 meV per atom below the crystal. That structure has a formation energy of −2.381 eV per atom and 11.2 Å³ per atom, and is listed with 6 atoms in its primitive cell. On its own mesh of k-points, that structure's gap is 1.3 eV in r²SCAN+U (a full calculation may find another magnetic order, and a gap that differs by about 1 eV).", "The magnetic order is undecided, since the lowest states are too close to rank with confidence.", "Occupations of the d shells' natural orbitals, out of 1 for each spin, with U = 1.7 eV on Mn: Mn1, majority 1.00, 0.99 × 2, 0.98, 0.53 and minority 0.21, 0.10, 0.08, 0.06, 0.03; Mn2, majority 1.00, 0.99 × 3, 0.40 and minority 0.25, 0.12, 0.11, 0.08, 0.04; Mn3, majority 0.99 × 3, 0.78, 0.66 and minority 0.18, 0.17, 0.08 × 2, 0.05; Mn4, majority 1.00, 0.99 × 2, 0.81, 0.76 and minority 0.16, 0.14, 0.06 × 2, 0.05. Other sites are left out.", "The electrons with a U may settle in several states, and this is the lowest that a search found in this cell.", "Its electrons could fill whole bands, but these overlap the next by at least 1.11 eV.", "The crystal comes out as a metal with its U, which suits insulators: a U favours moments, and an order of charges or orbitals that would open a gap can be missed."]}, "run_times": {"relaxation_and_ground_state": ["The learned potential PET-OMat, first guess at the structure, which DFT may not use (18 atoms): 7 s on 4 vCPUs (AMD EPYC).", "r²SCAN+U single point, 12 runs (18 atoms, spin-polarised): from 23 s (24 k-points, light settings) to 76 s (48 k-points) on 4 vCPUs (Intel Xeon), summing to 8.2 min.", "r²SCAN+U single point, 55 runs (spin-polarised): from 6 s (18 atoms, 84 k-points, light settings) to 1.8 min (36 atoms, 234 k-points) on 16 vCPUs, summing to 21 min.", "r²SCAN+U search for the lowest filling of the orbitals, 2 runs (18 atoms, 15 k-points, spin-polarised, light settings): 33 to 65 s each on 4 vCPUs (Intel Xeon).", "r²SCAN+U relaxation, 10 runs (spin-polarised): from 27 s (18 atoms, 196 k-points, 6 steps) to 3.3 min (36 atoms, 108 k-points, 9 steps) on 16 vCPUs, summing to 16 min.", "r²SCAN+U single point with band energies, 2 runs (18 atoms, 432 k-points, spin-polarised): 40 s (bands at 16 k-points) and 2.2 min (bands at 322 k-points) on 16 vCPUs (Intel Xeon).", "Together these used 11 vCPU-hours."]}}